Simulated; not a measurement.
{"formula": "MgScNpO6", "space_group": "P-31c", "property": "relaxed structure and formation energy", "method": {"name": "r²SCAN", "program": "dft", "known_error": "On compounds of Pa to Cm in our tests, with or without rVV10, it missed over 50 measured formation enthalpies by 0.07 to 0.08 eV per atom and 147 volumes by 2.2% on average."}, "notes": ["A learned potential took the relaxation's first steps, and DFT finished it. No distortion of lower symmetry was looked for, except any that an order of spins or orbitals brings, so the crystal may be unstable against one.", "The values with spin–orbit coupling rest on a further run, with no atom moved. All the others leave it out. With Pa to Cm we haven't tested the coupling's effect on the formation energy against measurement, and it can differ much between functionals and between programs.", "The hull is built from a list of measured and predicted phases of these elements, in the same method. Most of those were relaxed by a learned potential and then loosely by DFT, which in a few left the potential's cell as it was.", "In our tests the cohesive energies of 22 transition metals missed by 0.4 eV per atom on average, and a compound carries its elements' errors in proportion.", "In our tests the cohesive energies of Th to Cm missed by up to 1 eV per atom.", "Our list of phases has no other structure of this formula, so none was compared.", "Neptunium has no stable isotope, so this crystal is radioactive.", "Where empty 5f levels set the gap, that in r²SCAN can be far narrower than a hybrid functional's, and we haven't tested it against measurement.", "With spin–orbit coupling a gap in r²SCAN is usually too narrow, so it needn't be nearer the real one than the gap without."], "values": {"formation_energy_eV_per_atom": -2.996, "energy_above_hull_meV_per_atom": 100, "cohesive_energy_eV_per_atom": 6.01, "band_gap_eV": 1.17, "gap_is_direct": true, "least_direct_gap_eV": 1.17, "density_g_per_cm3": 6.13, "volume_Å3_per_atom": 12.1, "magnetic_order": "none", "formation_energy_with_spin_orbit_eV_per_atom": -3.044, "band_gap_with_spin_orbit_eV": 0.95, "least_direct_gap_with_spin_orbit_eV": 0.95, "dimensions_of_bonding": 3, "is_polar": false, "nearest_neighbours_Å": {"Np–O": 2.01, "Mg–O": 2.08, "Sc–O": 2.15}, "neighbours": {"Mg": "6 O at 2.08 Å [MgO₆ octahedron, angles 82 to 96°]", "Sc": "6 O at 2.15 Å [ScO₆ octahedron]", "Np": "6 O at 2.01 Å [NpO₆ octahedron, angles 86 to 94°]", "O": "1 Np at 2.01 Å, 1 Mg at 2.08 Å and 1 Sc at 2.15 Å"}, "shortest_distances_of_other_pairs_Å": {"Mg–Np": 3.04, "Mg–Sc": 3.79, "Sc–Np": 3.79}, "lowest_mixture_of_other_formulas": [{"formula": "MgNpO4", "space_group": "Cmmm", "share_of_atoms": 0.667, "formation_energy_eV_per_atom": -3.034, "structure_is_by_analogy": true}, {"formula": "Sc2O3", "space_group": "Ia-3", "share_of_atoms": 0.278, "formation_energy_eV_per_atom": -3.857, "structure_is_from": "the Materials Project"}, {"formula": "O2", "space_group": "C2/m", "share_of_atoms": 0.056, "formation_energy_eV_per_atom": -0.028, "structure_is_from": "the Materials Project"}], "energy_above_that_mixture_meV_per_atom": 100}, "structure": {"cell": {"a": 5.262, "c": 9.084}, "sites": [["Mg", "2c", "1/3", "2/3", 0.25], ["Sc", "2b", 0, 0, 0], ["Np", "2d", "2/3", "1/3", 0.25], ["O", "12i", 0.0099, 0.3432, 0.6319]], "relaxed_in": "r²SCAN", "before_relaxation": {"source": "a calculated one from the Alexandria database", "space_group": "P-31c", "cell": {"a": 5.309, "c": 9.19}, "sites": [["Mg", "2c", "1/3", "2/3", 0.25], ["Sc", "2b", 0, 0, 0], ["Np", "2d", "2/3", "1/3", 0.25], ["O", "12i", 0.0112, 0.3432, 0.632]]}}, "notes_on_the_results": {"notes": ["Through its 6 O, Mg shares edges with 3 Np, and corners with 6 Sc. Through its 6 O, Sc shares corners with 6 Mg and 6 Np. Through its 6 O, Np shares edges with 3 Mg, and corners with 6 Sc.", "The formation energy is relative to hcp Mg, hcp Sc (ferromagnetic in r²SCAN, unlike the real metal; the moments lower that metal by about 40 meV per Sc atom), α-Np and O₂ molecules.", "No moments survive from a start with parallel spins.", "The band gap is direct, at Γ. The conduction bands are as low at A, to within 0.01 eV."]}, "run_times": {"relaxation_and_ground_state": ["The learned potential PET-OMat, first guess at the structure, which DFT may not use (18 atoms): 10 s on 4 vCPUs (Intel Xeon).", "r²SCAN single point, 3 runs (18 atoms): from 6 s (48 k-points) to 30 s (48 k-points, spin-polarised) on 4 vCPUs (Intel Xeon), summing to 52 s.", "r²SCAN single point (18 atoms, 48 k-points, spin-polarised): 19 s on 16 vCPUs (Intel Xeon).", "r²SCAN relaxation (18 atoms, 48 k-points, 5 steps): 34 s on 4 vCPUs (Intel Xeon).", "r²SCAN single point with band energies, 2 runs (18 atoms, 48 k-points): 12 s (bands at 13 k-points) and 26 s (bands at 51 k-points) on 4 vCPUs (Intel Xeon).", "r²SCAN+SOC single point with band energies, 2 runs (18 atoms, 48 k-points): 27 s (bands at 9 k-points) and 1.9 min (with a search for the band edges over many further k-points) on 16 vCPUs (Intel Xeon).", "Together these used 52 vCPU-minutes."]}}